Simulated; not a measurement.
{"formula": "Ba2Sc2Sb2P", "space_group": "I4/mmm", "property": "relaxed structure and formation energy", "method": {"name": "r²SCAN+rVV10", "program": "dft"}, "notes": ["A learned potential took the relaxation's first steps, and DFT finished it. No distortion of lower symmetry was looked for, except any that an order of spins or orbitals brings, so the crystal may be unstable against one.", "The values with spin–orbit coupling rest on a further run, with no atom moved. All the others leave it out.", "The hull is built from a list of measured and predicted phases of these elements, in the same method. Most of those were relaxed by a learned potential and then loosely by DFT, which in a few left the potential's cell as it was.", "In our tests the cohesive energies of 22 transition metals missed by 0.4 eV per atom on average, and a compound carries its elements' errors in proportion.", "The states at the Fermi level are averaged over about 0.1 eV.", "Our list of phases has no other structure of this formula, so none was compared."], "structure": {"cell": {"a": 4.961, "c": 17.604}, "sites": [["Ba", "4e", 0, 0, 0.1742], ["Sc", "4c", 0, 0.5, 0], ["Sb", "4e", 0, 0, 0.3834], ["P", "2a", 0, 0, 0]], "relaxed_in": "r²SCAN+rVV10", "before_relaxation": {"source": "a calculated one from the Alexandria database", "space_group": "I4/mmm", "cell": {"a": 4.992, "c": 17.774}, "sites": [["Ba", "4e", 0, 0, 0.1734], ["Sc", "4c", 0, 0.5, 0], ["Sb", "4e", 0, 0, 0.3844], ["P", "2a", 0, 0, 0]]}}, "values": {"formation_energy_eV_per_atom": -1.312, "energy_above_hull_meV_per_atom": 45, "cohesive_energy_eV_per_atom": 4.46, "band_gap_eV": 0.0, "states_at_fermi_level_per_eV_per_atom": 0.81, "unenhanced_sommerfeld_coefficient_mJ_per_K2_per_mol_of_atoms": 1.9, "density_g_per_cm3": 4.9, "volume_Å3_per_atom": 30.95, "magnetic_order": "none", "formation_energy_with_spin_orbit_eV_per_atom": -1.313, "band_gap_with_spin_orbit_eV": 0.0, "states_at_fermi_level_with_spin_orbit_per_eV_per_atom": 0.81, "dimensions_of_bonding": 3, "is_polar": false, "nearest_neighbours_Å": {"Sc–P": 2.48, "Ba–P": 3.07, "Sc–Sb": 3.22}, "neighbours": {"Ba": "1 P at 3.07 Å and 5 Sb (4 at 3.65 and 1 at 3.68 Å)", "Sc": "2 P at 2.48 Å (180° apart), 4 Sb at 3.22 Å and 4 Sc at 3.51 Å", "Sb": "4 Sc at 3.22 Å and 5 Ba (4 at 3.65 and 1 at 3.68 Å)", "P": "4 Sc at 2.48 Å and 2 Ba at 3.07 Å [PSc₄Ba₂ octahedron]"}, "shortest_distances_of_other_pairs_Å": {"Ba–Sc": 3.94}, "lowest_mixture_of_other_formulas": [{"formula": "Ba3ScSb3", "space_group": "P2_1/c", "share_of_atoms": 0.333, "formation_energy_eV_per_atom": -1.267, "structure_is_from": "Alexandria"}, {"formula": "Ba3Sb2", "space_group": "Pnma", "share_of_atoms": 0.238, "formation_energy_eV_per_atom": -1.299, "structure_is_from": "our own calculations"}, {"formula": "ScP", "space_group": "Fm-3m", "share_of_atoms": 0.238, "formation_energy_eV_per_atom": -1.709, "structure_is_from": "the Materials Project"}, {"formula": "Sc5Sb2P", "space_group": "Pnma", "share_of_atoms": 0.191, "formation_energy_eV_per_atom": -1.149, "structure_is_by_analogy": true}], "energy_above_that_mixture_meV_per_atom": 45}, "notes_on_the_results": {"notes": ["The formation energy is relative to bcc Ba, hcp Sc (ferromagnetic in r²SCAN+rVV10, unlike the real metal; the moments lower that metal by about 40 meV per Sc atom), rhombohedral Sb and black P (measured enthalpies usually start from red P or else from white P, which lies higher).", "No lower state came from starting with parallel or opposed spins."], "on_the_method": {"known_error": "On compounds with a large volume per atom in our tests, it missed measured formation enthalpies by 0.06 eV per atom and volumes by 1.7% on average. Its competing phases and elements may have used any of our builds. Put on one zero, their energies agreed within 0.13 meV per atom in nine of ten, but about one magnetic run in fifty ended in another state."}}, "run_times": {"relaxation_and_ground_state": ["The learned potential PET-MAD, first guess at the structure, which DFT may not use (7 atoms): 12 s on 4 vCPUs (AMD EPYC).", "r²SCAN+rVV10 single point, 12 runs: from 7 s (7 atoms, 147 k-points, spin-polarised, light settings) to 18 s (14 atoms, 72 k-points, spin-polarised, light settings) on 4 vCPUs (AMD EPYC), summing to 2.2 min.", "r²SCAN+rVV10 single point, 2 runs (14 atoms, 72 k-points, spin-polarised, light settings): 9 s each on 16 vCPUs (AMD EPYC).", "r²SCAN+rVV10 relaxation (7 atoms, 243 k-points, 5 steps): 8 s on 16 vCPUs (AMD EPYC).", "r²SCAN+rVV10 single point with band energies (7 atoms, 243 k-points, bands at 127 k-points): 8 s on 16 vCPUs (AMD EPYC).", "r²SCAN+rVV10 single point with density of states (7 atoms, 147 k-points, 1,176-point k-mesh for the density of states): 11 s on 16 vCPUs (AMD EPYC).", "r²SCAN+rVV10+SOC single point with density of states (7 atoms, 147 k-points, 1,176-point k-mesh for the density of states): 25 s on 16 vCPUs (AMD EPYC).", "Together these used 28 vCPU-minutes."]}}